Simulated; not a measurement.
{"formula": "WMo2S6", "space_group": "P3m1", "property": "Seebeck coefficient against doping and temperature", "of": {"carriers": "holes"}, "method": {"name": "Boltzmann equation at a constant relaxation time, on r²SCAN's bands with spin–orbit coupling and without rVV10", "program": "The DFT code and BoltzTraP2 26.3.1", "known_error": "In our only tests with gaps over 1 eV in r²SCAN, on three oxides and TiCoSb, whose gaps reach 2.2 eV, it fell short of all 14 measured coefficients, typically by a third. Our checks add no k-points between the lines that a note describes, so a value can occasionally be off by several times what they show, above all where many bands cross near an edge, as in a supercell."}, "notes": ["Each mass is that of one parabolic band with as many holes and the same conductivity or Seebeck coefficient. Those are of the holes alone, and count the undoped crystal's own among them.", "The values without an axis are for grains of all orientations side by side.", "While one sign of carrier conducts, the coefficient depends on how the relaxation time changes with energy, and not on its length. The second set of values has scattering in proportion to the density of states, which in doped crystals missed measurements by more, nearly always falling short, and sometimes had the wrong sign.", "Doping only moves the Fermi level in the static crystal's bands, which is crude at 10²¹ per cm³. Phonon drag and polarons are left out, and whether the crystal can be so doped or so heated isn't calculated."], "caution": "Some of these results are doubtful; see the notes after them.", "structure": {"cell": {"a": 3.171, "c": 19.266}, "sites": [["W", "1a", 0, 0, 0], ["Mo", "1a", 0, 0, 0.3538], ["Mo", "1b", "1/3", "2/3", 0.6765], ["S", "1a", 0, 0, 0.5958], ["S", "1a", 0, 0, 0.7573], ["S", "1b", "1/3", "2/3", 0.0811], ["S", "1b", "1/3", "2/3", 0.273], ["S", "1b", "1/3", "2/3", 0.4346], ["S", "1b", "1/3", "2/3", 0.9189]], "relaxed_in": "r²SCAN+rVV10", "starting_structure": "a calculated one from the Alexandria database"}, "values": {"net_doping_per_cm3": [1e+18, 1e+19, 1e+20, 1e+21], "seebeck_coefficient_microvolt_per_K": {"300 K": [461, 266, 95, 28], "600 K": [548, 351, 167, 56], "900 K": [514, 410, 223, 84]}, "seebeck_coefficient_with_scattering_by_density_of_states_microvolt_per_K": {"300 K": [420, 228, 80, 12], "600 K": [510, 314, 132, 25], "900 K": [539, 360, 170, 37]}, "seebeck_coefficient_by_axis_microvolt_per_K": {"a": {"300 K": [473, 278, 104, 32], "600 K": [557, 359, 171, 61], "900 K": [512, 413, 224, 89]}, "c": {"300 K": [423, 225, 31, 9], "600 K": [500, 304, 139, 22], "900 K": [532, 388, 219, 49]}}, "conductivity_over_relaxation_time_1e18_per_ohm_m_s": {"300 K": [0.031, 0.31, 2.8, 28], "600 K": [0.028, 0.28, 2.7, 27], "900 K": [0.031, 0.27, 2.7, 26]}, "conductivity_over_relaxation_time_by_axis_1e18_per_ohm_m_s": {"a": {"300 K": [0.036, 0.36, 3.6, 36], "600 K": [0.036, 0.36, 3.6, 35], "900 K": [0.04, 0.36, 3.6, 34]}, "c": {"300 K": [0.021, 0.2, 1.1, 14], "600 K": [0.013, 0.13, 0.93, 11], "900 K": [0.012, 0.11, 0.95, 9.7]}}, "undoped_seebeck_coefficient_microvolt_per_K": {"600 K": -150, "900 K": -72}, "undoped_seebeck_coefficient_with_scattering_by_density_of_states_microvolt_per_K": {"600 K": 660, "900 K": 478}, "undoped_seebeck_coefficient_by_axis_microvolt_per_K": {"a": {"600 K": -201, "900 K": -98}, "c": {"600 K": 269, "900 K": 161}}, "undoped_conductivity_over_relaxation_time_1e18_per_ohm_m_s": {"600 K": 0.00026, "900 K": 0.014}, "undoped_conductivity_over_relaxation_time_by_axis_1e18_per_ohm_m_s": {"a": {"600 K": 0.00035, "900 K": 0.019}, "c": {"600 K": 8.5e-05, "900 K": 0.0043}}, "undoped_carriers_of_each_sign_per_cm3": {"600 K": 4300000000000000.0, "900 K": 2.6e+17}, "fermi_level_below_the_valence_band_top_eV": {"300 K": [-0.08, -0.01, 0.09, 0.41], "600 K": [-0.21, -0.08, 0.07, 0.4], "900 K": [-0.35, -0.18, 0.03, 0.39]}, "conductivity_mass_in_electron_masses": {"300 K": [0.9, 0.91, 1.0, 0.99], "600 K": [0.99, 1.0, 1.0, 1.0], "900 K": [1.0, 1.0, 1.0, 1.1]}, "seebeck_mass_in_electron_masses": {"300 K": [0.78, 0.78, 0.73, 0.94], "600 K": [0.76, 0.76, 0.77, 0.94], "900 K": [0.81, 0.81, 0.84, 0.98]}, "highest_power_factor_over_relaxation_time_1e10_W_per_m_K2_s": {"300 K": 3.8, "600 K": 11, "900 K": 20}, "doping_at_that_power_factor_per_cm3": {"300 K": 6e+20, "600 K": 6e+20, "900 K": 6e+20}, "seebeck_coefficient_at_that_power_factor_microvolt_per_K": {"300 K": 48, "600 K": 84, "900 K": 113}, "with_a_coefficient_of_at_least_100_microvolt_per_K": {"highest_power_factor_over_relaxation_time_1e10_W_per_m_K2_s": {"300 K": 2.9, "600 K": 9.9}, "doping_at_that_power_factor_per_cm3": {"300 K": 4e+19, "600 K": 4e+20}, "seebeck_coefficient_at_that_power_factor_microvolt_per_K": {"300 K": 157, "600 K": 100}}, "gap_of_these_bands_eV": 1.07}, "ground_state": {"method": "r²SCAN+rVV10", "program": "dft", "energy_above_hull_meV_per_atom": 8, "magnetic_order": "none"}, "notes_on_the_results": {"notes": ["The undoped crystal's own electrons and holes change the coefficient by 10 μV/K or more up to 10¹⁸ per cm³ at 900 K, and the second set's often at heavier doping and lower temperature too. Those values hang on the gap, and on giving electrons and holes the same relaxation time. r²SCAN usually makes a gap too narrow. HSE06 gives these bands a gap of 1.45 eV.", "The bands have a gap of 1.07 eV, against a gap of 1.09 eV without spin–orbit coupling.", "The sums count the calculated bands' states within 1.2 eV of the band edges, with BoltzTraP2's limit on the Fermi function's argument (fd._FD_XMAX) set to 60. For the second set, our script finds the mean squared velocity at each energy in bins of 0.005 meV, on up to eight randomly shifted k-meshes.", "BoltzTraP2 interpolated the bands from 472 k-points that symmetry leaves distinct, and misses further points near the edges by about 1 meV. The crystal's lattice planes lie up to 19.3 Å apart, so each k-point near a band edge was put on a line of 16 across the zone, at right angles to those planes. As a check, the sums were repeated with lines of half as many, and with a Fourier series that is smoother from one line to the next, each time with other random shifts. That changes the given tables of Seebeck coefficients and conductivities by 3% or less, with a coefficient's size taken as at least 86 μV/K and at most 500.", "The undoped values hang on the gap, and the coefficient above all on the assumption that electrons and holes have the same relaxation time. At 600 and 900 K the two sets disagree even in its sign, so the bands alone don't settle it. At 600 K they hold only for a perfect crystal, since a real one's defects can outnumber so few carriers. At 300 K so few carriers cross the gap that they aren't given.", "The highest power factor is sought among the dopings of 10¹⁷ to 10²¹ per cm³ that give the coefficient the carriers' own sign, and leave the Fermi level within 0.5 eV of the gap. At 300 and 600 K its coefficient is under 100 μV/K in size, so the carriers' own conduction of heat would leave a poor thermoelectric.", "The remaining notes are on the crystal's structure and ground state.", "At its size, the gap in r²SCAN+rVV10 is typically 20 to 40% too narrow, by our tests, and can be under half the real one."]}, "run_times": {"this_property": ["r²SCAN single point, 2 runs (9 atoms): 6 s (98 k-points) and 19 s (288 k-points) on 4 vCPUs (AMD EPYC).", "r²SCAN single point with band energies, 2 runs (9 atoms, 98 k-points): 8 s (bands at 23 k-points) and 24 s (bands at 72 k-points) on 4 vCPUs (AMD EPYC).", "r²SCAN+SOC single point with band energies, 3 runs (9 atoms, 98 k-points): from 9 s (bands at 10 k-points) to 17 s (bands at 89 k-points) on 16 vCPUs (AMD EPYC), summing to 39 s.", "r²SCAN+SOC single point with band energies, 2 runs (9 atoms, 98 k-points): 3.7 min (bands at 189 k-points) and 4.0 min (bands at 188 k-points) on 4 vCPUs (Intel Xeon).", "BoltzTraP2, band interpolation and Boltzmann transport, 3 runs (9 atoms, 20 bands): from 25 s (240 irreducible k-points) to 65 s (472 irreducible k-points) on 4 vCPUs (AMD EPYC), summing to 2.4 min.", "Together these used 54 vCPU-minutes."]}}